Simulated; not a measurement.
{"case": "Te in place of Si at the interface of TiSi(010) on Si(110)", "method": "The results below are calculated by density functional theory, and not measured. Each follows the name of its functional. The learned potential PET-MAD relaxed 278 starting structures. From its lowest, undistorted sites and displacements of the best, r²SCAN in our DFT code (PAW, 500 eV, Gaussian smearing of 0.1 eV) relaxed 18 to 0.02 eV/Å on a shifted 3×3 k-mesh, and gave the listed sites' values on 6×5. The slab has a dipole correction. Its two ends are held, at the distance that PET-MAD's relaxation or else the clean cell gave, unless r²SCAN's stress across it was over 0.3 GPa and so reset that. HSE06, also in our DFT code, ran on the whole cell at r²SCAN's structures. Its value is its difference from r²SCAN on 4×3, added to r²SCAN's. Taking that on 3×3 instead moves the energies and shifts that are given by up to 0.01 eV. For 4 of HSE06's sites our DFT code warned that a state with a gap or unpaired electrons might lie lower, which wasn't pursued. Band edges are the bulk crystal's in the same functional, placed in the cell by the potential at its atoms. For the lower density, only each region's lowest site, and any undistorted rival of a distorted one, were relaxed again by r²SCAN in a wider cell, with spin where they had it and values on 3×3. The meshes leave a change of under about 0.03 eV between the densities unresolved. A site has spin only where a moment is given. Nothing has spin–orbit coupling.", "check_against_measurements": "This method failed its check against measurements: r²SCAN missed 14 segregation and partition energies at silicides and germanides by 0.46 eV (root mean square), against 0.28 eV for guessing zero, though nearly all of those rest on one study each and about half weren't at equilibrium. Its shifts at the lowest site missed 22 measured changes in the effective barrier, mostly at unknown densities of dopant, by 0.26 eV, against 0.29 eV for guessing no change, and had the right sign for only 11 of the 15 that were 0.1 eV or more. No measurement tested the segregation energy from the semiconductor's interior, which site is lowest, the barriers themselves, or any value in HSE06 or at the lower density.", "numerical_checks": "In 24 cases at contacts, r²SCAN single points in VASP came within 0.08 eV of our DFT code's for one segregation energy each and any shift, and a finer k-mesh moved those by up to 0.04 eV. A longer search found no lower site for that energy but for a form of Se in Si that only a dense sheet can take. A slab thinner by a fifth moved four dopants' energies at one contact by up to 0.07 eV from the semiconductor's interior and 0.13 eV from the metal's.", "limits": "This is one ordered interface at 0 K, with one dopant atom in each cell. It has no steps, dislocations, vacancies, clusters or second phases, which can dominate a real sample, and nothing tests whether so much of the dopant would dissolve.", "interface": "Calculated figures here are r²SCAN's, unless another method is named. TiSi (FeB type, space group Pnma, with a = 6.51, b = 3.63 and c = 4.99 Å before straining) is laid with its (010) face on Si(110), and its [1 0 −1] direction along the semiconductor's [0 0 1]. The semiconductor has r²SCAN's own lattice, and the contact is strained to fit it, by −0.2% along that direction and −2.8% across it, with a shear strain of 3.8%. That leaves it under a mean compression of 5.2 GPa, which a relaxed film lacks. That stress raises a dopant's energy inside the contact by about 0.16 eV for each 5 Å³ that it adds, and does the opposite for one that shrinks the crystal. This orientation was picked because it fits a small cell, and needn't be the one in which a real film grows. The Si ends in a plane of 6 Si. The next plane has 2 Si, and the one over it 4 Ti and 4 Si. At the interface, 2 Si lie off the contact's own sites, and are counted with it. The bonds from the semiconductor to the contact, up to 1.2 times the sum of the covalent radii, are 7 Si–Ti of 2.59 to 3.10 Å and 6 Si–Si of 2.33 to 2.62 Å. The slab has 29 Å of the semiconductor under 16 Å of the contact. The contact's far face is held on the strained crystal's sites, and is bare. The clean slab is calculated without spin, though r²SCAN would give that face moments of up to 0.3 μB an atom. Hydrogen closes every bond of the semiconductor's far face. The learned potential PET-MAD searched over where each crystal ends and how the two lie, with single atoms of Ti and Si added or removed, and r²SCAN relaxed 10 of its lowest structures. The lowest of those was taken. Short anneals with that potential then found no lower arrangement of the same atoms. The search may have missed a lower structure, and kept only abrupt ones, so any mixing or further reaction of the two crystals is left out. The structure wasn't compared with a measured one.", "definitions": "The segregation energy is that of the cell with Te on the lowest site found at the interface, less that with it on the lowest found in one side's interior, both in place of Si. It is negative where the dopant prefers the interface, which reaches from about 4.8 Å under the boundary to 4.4 Å over it. The boundary is the height at which Si, below, meets TiSi. The energies in sites count from that lowest site at the interface. Every cell is neutral and has one dopant, so in an interior too the dopants form a sheet. Its carriers can pass to the other side, 1 to 2 nm away, so that reference isn't a bulk crystal's at a set Fermi level. The shift is the doped cell's barrier for electrons less the clean cell's, from the electrostatic potential at the deep atoms of each side, so that it includes any band bending in the first 1 to 2 nm. The barrier for holes changes by as much the other way. A barrier lies between the Fermi level and a band edge of bulk Si, and is negative where the Fermi level is in that band. Te was also tried in place of Ti or as an interstitial, with DFT only where the potential put that near the lowest. Sites that replace different atoms are compared at the chemical potentials that the crystals Si and TiSi set.", "warnings": ["Some of these results are doubtful; see the notes after them."], "dopant_density_in_1e14_per_cm2": 1.59, "segregation_energy_eV": {"from the interior of Si": {"r2SCAN": -2.53, "HSE06": -2.83}, "from the interior of TiSi": {"r2SCAN": -2.85, "HSE06": -3.06}}, "electron_barrier_shift_eV": {"r2SCAN": -0.12, "HSE06": -0.14}, "lowest_site_at_the_interface": {"relaxed_in": "r2SCAN", "place": "the first atomic layer of Si", "sort": "in place of Si", "height_over_the_boundary_A": -0.6, "neighbours": "2 Si at 2.55 to 2.80 Å and 2 Ti at 2.88 to 2.93 Å", "replaces_atom": 85, "largest_move_of_another_atom_A": 1.1}, "partition_energy_eV": {"inside TiSi less inside Si": {"r2SCAN": 0.32, "HSE06": 0.23}}, "barriers_eV": {"r2SCAN": {"clean": {"for electrons": 0.29, "for holes": 0.49}, "doped": {"for electrons": 0.17, "for holes": 0.61}}, "HSE06": {"clean": {"for electrons": 0.42, "for holes": 0.73}, "doped": {"for electrons": 0.28, "for holes": 0.87}}}, "at_a_lower_density_in_r2SCAN": {"dopant_density_in_1e14_per_cm2": 0.8, "segregation_energy_eV": {"from the interior of Si": -2.56, "from the interior of TiSi": -2.87}, "electron_barrier_shift_eV": -0.03, "neighbours_at_the_interface": "2 Si at 2.53 to 2.80 Å and 2 Ti at 2.85 to 2.96 Å"}, "sites": [{"relaxed_in": "r2SCAN", "place": "the interior of Si", "sort": "in place of Si", "height_over_the_boundary_A": -16.1, "neighbours": "4 Si at 2.65 to 2.67 Å", "replaces_atom": 45, "counts_as_the_interface": false, "energy_eV": {"r2SCAN": 2.53, "HSE06": 2.83}, "raises_the_upper_ends_levels_against_the_lowers_by_eV": {"r2SCAN": 0.32}}, {"relaxed_in": "r2SCAN", "place": "the fifth atomic layer of Si", "sort": "in place of Si", "height_over_the_boundary_A": -8.4, "neighbours": "4 Si at 2.65 to 2.69 Å", "replaces_atom": 78, "counts_as_the_interface": false, "energy_eV": {"r2SCAN": 2.45}, "raises_the_upper_ends_levels_against_the_lowers_by_eV": {"r2SCAN": 0.26}}, {"relaxed_in": "r2SCAN", "place": "the third atomic layer of Si", "sort": "in place of Si", "height_over_the_boundary_A": -4.4, "neighbours": "3 Si at 2.60 to 2.61 Å", "replaces_atom": 97, "largest_move_of_another_atom_A": 0.9, "counts_as_the_interface": true, "energy_eV": {"r2SCAN": 1.81, "HSE06": 1.89}, "electron_barrier_shift_eV": {"r2SCAN": -0.28, "HSE06": -0.39}}, {"relaxed_in": "r2SCAN", "place": "the first atomic layer of Si", "sort": "in place of Si", "height_over_the_boundary_A": -0.9, "neighbours": "3 Si at 2.54 to 2.86 Å and 1 Ti at 2.89 Å", "replaces_atom": 94, "largest_move_of_another_atom_A": 1.0, "counts_as_the_interface": true, "energy_eV": {"r2SCAN": 0.73}, "electron_barrier_shift_eV": {"r2SCAN": -0.18}}, {"relaxed_in": "r2SCAN", "place": "the first atomic layer of Si", "sort": "in place of Si", "height_over_the_boundary_A": -0.6, "neighbours": "2 Si at 2.55 to 2.80 Å and 2 Ti at 2.88 to 2.93 Å", "replaces_atom": 85, "largest_move_of_another_atom_A": 1.1, "counts_as_the_interface": true, "energy_eV": {"r2SCAN": 0.0, "HSE06": 0.0}, "electron_barrier_shift_eV": {"r2SCAN": -0.12, "HSE06": -0.14}}, {"relaxed_in": "r2SCAN", "place": "the interior of TiSi", "sort": "in place of Si", "height_over_the_boundary_A": 7.1, "neighbours": "7 Ti at 2.55 to 2.78 Å and 2 Si at 2.63 to 2.64 Å", "replaces_atom": 134, "counts_as_the_interface": false, "energy_eV": {"r2SCAN": 2.85, "HSE06": 3.06}}], "change_in_an_electrons_potential_energy": {"about": "In r²SCAN, with the dopant on that lowest site: the median over the other atoms in slices of 4 Å, against the deep atoms of Si.", "height_over_the_boundary_A": [-30, -27, -23, -18, -13, -9, -6, -2, 2, 6, 10, 14, 16], "eV": [0.0, 0.0, 0.0, 0.0, 0.0, 0.0, 0.0, 0.05, 0.11, 0.12, 0.12, 0.12, 0.12]}, "structures": {"about": "Cartesian positions in Å, both relaxed in r²SCAN. The doped one has the lowest site at the interface, and began from PET-MAD's relaxed structure. Atoms count from 1.", "cell": [[3.8496, 5.4442, 0.0], [-7.6993, 5.4442, 0.0], [0.0, 0.0, 60.0668]], "boundary_z": 37.27, "held_atoms": [1, 2, 3, 4, 13, 14, 15, 16, 25, 26, 27, 28, 37, 38, 39, 40, 41, 42, 149, 150, 151, 152, 153, 154, 155, 156, 169, 170, 171, 172, 173, 174, 175, 176], "clean": ["Si -3.870 5.435 7.718", "Si -1.946 6.774 7.718", "Si -1.946 8.147 9.627", "Si -3.870 4.062 9.627", "Si -3.870 5.424 11.549", "Si -1.945 6.785 11.549", "Si -1.944 8.146 13.472", "Si -3.869 4.063 13.472", "Si -3.868 5.424 15.397", "Si -1.943 6.785 15.397", "Si -1.943 8.146 17.322", "Si -3.867 4.063 17.322", "Si 3.829 5.435 7.717", "Si -5.795 6.774 7.717", "Si 1.904 2.703 9.626", "Si -3.870 9.506 9.626", "Si 3.830 5.424 11.548", "Si -5.794 6.785 11.548", "Si 1.905 2.702 13.471", "Si -3.869 9.507 13.471", "Si 3.831 5.424 15.395", "Si -5.793 6.785 15.395", "Si 1.907 2.702 17.319", "Si -3.867 9.507 17.320", "Si -0.021 5.435 7.717", "Si 1.904 6.774 7.717", "Si -1.946 2.703 9.626", "Si -0.021 4.062 9.626", "Si -0.020 5.424 11.549", "Si 1.905 6.785 11.548", "Si -1.944 2.702 13.472", "Si -0.019 4.063 13.472", "Si -0.019 5.424 15.397", "Si 1.906 6.785 15.396", "Si -1.943 2.702 17.321", "Si -0.018 4.063 17.322", "H -3.870 4.567 6.501", "H -1.946 7.642 6.501", "H -3.870 10.011 6.500", "H -5.794 7.641 6.500", "H -0.020 4.567 6.501", "H -1.945 2.198 6.501", "Si -3.867 5.424 19.248", "Si -1.942 6.785 19.248", "Si -1.942 8.145 21.174", "Si -3.866 4.063 21.173", "Si -3.866 5.423 23.099", "Si -1.941 6.785 23.100", "Si -1.941 8.144 25.027", "Si -3.866 4.062 25.026", "Si -3.866 5.420 26.955", "Si -1.942 6.783 26.956", "Si -1.943 8.137 28.888", "Si -3.867 4.055 28.883", "Si 3.833 5.424 19.244", "Si -5.791 6.786 19.243", "Si 1.909 2.703 21.166", "Si -3.866 9.508 21.168", "Si 3.835 5.425 23.091", "Si -5.789 6.786 23.088", "Si 1.911 2.705 25.009", "Si -3.863 9.509 25.014", "Si 3.839 5.428 26.936", "Si -5.786 6.789 26.928", "Si 1.916 2.714 28.841", "Si -3.856 9.514 28.859", "Si -0.017 5.424 19.247", "Si 1.908 6.785 19.245", "Si -1.942 2.702 21.169", "Si -0.017 4.063 21.172", "Si -0.016 5.424 23.098", "Si 1.909 6.785 23.093", "Si -1.941 2.702 25.017", "Si -0.016 4.064 25.024", "Si -0.016 5.424 26.952", "Si 1.911 6.784 26.940", "Si -1.939 2.699 28.863", "Si -0.016 4.065 28.880", "Si -3.873 5.412 30.814", "Si -1.949 6.777 30.822", "Si -1.957 8.107 32.773", "Si -3.889 4.034 32.742", "Si -3.887 5.393 34.677", "Si -1.949 6.738 34.726", "Si -2.080 7.944 36.746", "Si -4.039 3.983 36.582", "Si -3.848 10.880 30.779", "Si -5.777 6.797 30.752", "Si 1.938 2.745 32.643", "Si -3.837 9.536 32.710", "Si 0.026 0.054 34.607", "Si -5.761 6.829 34.536", "Si 2.049 2.935 36.284", "Si -3.714 9.740 36.615", "Si -0.017 5.426 30.813", "Si 1.913 6.780 30.781", "Si -1.945 2.708 32.690", "Si -0.016 4.061 32.741", "Si -0.009 5.392 34.701", "Si 1.890 6.778 34.590", "Si -2.051 2.660 36.531", "Si -0.061 4.017 36.655", "Ti 1.283 3.524 38.951", "Ti -7.450 5.613 38.976", "Si -0.340 5.495 38.693", "Si -1.035 2.499 38.875", "Ti -1.170 4.171 40.784", "Ti 1.240 3.502 42.593", "Ti -7.474 5.580 42.590", "Ti 1.639 6.272 40.656", "Si 0.246 1.966 40.794", "Si -0.033 5.640 42.552", "Si -1.223 2.342 42.585", "Si -4.755 9.577 40.792", "Ti -1.151 4.175 44.399", "Ti 1.645 6.260 44.406", "Si 0.252 1.948 44.417", "Si -4.762 9.583 44.425", "Ti -2.688 6.306 38.860", "Ti -3.601 2.720 38.799", "Si -3.770 8.521 38.936", "Si -5.036 4.799 38.818", "Ti -5.006 6.885 40.763", "Ti -2.602 6.204 42.540", "Ti -3.651 2.860 42.541", "Ti -2.185 8.980 40.799", "Si -3.597 4.656 40.682", "Si -3.902 8.329 42.608", "Si -5.032 5.088 42.573", "Si -0.919 6.832 40.683", "Ti -5.015 6.884 44.422", "Ti -2.191 8.996 44.403", "Si -3.590 4.670 44.398", "Si -0.912 6.859 44.396", "Si -5.215 6.891 38.025", "Si 1.828 6.035 37.887", "Ti 1.243 3.489 46.245", "Ti -7.487 5.585 46.249", "Si -0.045 5.621 46.237", "Si -1.210 2.359 46.239", "Ti -1.163 4.175 48.072", "Ti 1.244 3.483 49.911", "Ti -7.496 5.581 49.913", "Ti 1.651 6.263 48.072", "Si 0.250 1.952 48.071", "Si -0.045 5.618 49.897", "Si -1.207 2.355 49.897", "Si -4.760 9.579 48.072", "Ti -1.162 4.168 51.736", "Ti 1.244 3.487 53.567", "Ti -7.494 5.583 53.567", "Ti 1.649 6.264 51.736", "Si 0.251 1.951 51.736", "Si -0.045 5.616 53.567", "Si -1.208 2.355 53.567", "Si -4.762 9.579 51.736", "Ti -2.606 6.205 46.234", "Ti -3.646 2.857 46.238", "Si -3.887 8.338 46.244", "Si -5.050 5.076 46.240", "Ti -5.014 6.892 48.073", "Ti -2.607 6.204 49.912", "Ti -3.648 2.858 49.912", "Ti -2.193 8.986 48.073", "Si -3.598 4.673 48.069", "Si -3.894 8.339 49.897", "Si -5.054 5.077 49.898", "Si -0.912 6.856 48.069", "Ti -5.011 6.890 51.736", "Ti -2.606 6.209 53.567", "Ti -3.645 2.861 53.567", "Ti -2.201 8.986 51.736", "Si -3.599 4.673 51.736", "Si -3.894 8.338 53.567", "Si -5.058 5.077 53.567", "Si -0.912 6.857 51.736"], "doped": ["Si -3.870 5.435 7.671", "Si -1.946 6.774 7.671", "Si -1.946 8.147 9.580", "Si -3.870 4.062 9.580", "Si -3.859 5.428 11.500", "Si -1.934 6.788 11.501", "Si -1.925 8.153 13.422", "Si -3.850 4.070 13.423", "Si -3.841 5.434 15.345", "Si -1.916 6.795 15.346", "Si -1.907 8.160 17.268", "Si -3.831 4.077 17.270", "Si 3.829 5.435 7.671", "Si -5.795 6.774 7.671", "Si 1.904 2.703 9.579", "Si -3.870 9.506 9.579", "Si 3.841 5.428 11.499", "Si -5.784 6.788 11.501", "Si 1.924 2.709 13.421", "Si -3.850 9.514 13.422", "Si 3.859 5.434 15.344", "Si -5.765 6.795 15.345", "Si 1.943 2.716 17.266", "Si -3.831 9.521 17.268", "Si -0.021 5.435 7.671", "Si 1.904 6.774 7.671", "Si -1.946 2.703 9.580", "Si -0.021 4.062 9.580", "Si -0.009 5.428 11.500", "Si 1.916 6.788 11.501", "Si -1.925 2.709 13.421", "Si 0.000 4.070 13.423", "Si 0.009 5.434 15.345", "Si 1.934 6.795 15.345", "Si -1.907 2.715 17.267", "Si 0.018 4.076 17.269", "H -3.870 4.567 6.455", "H -1.946 7.642 6.455", "H -3.870 10.011 6.454", "H -5.794 7.641 6.454", "H -0.020 4.567 6.455", "H -1.945 2.198 6.454", "Si -3.822 5.441 19.193", "Si -1.897 6.802 19.192", "Si -1.888 8.166 21.114", "Si -3.812 4.083 21.118", "Si -3.803 5.447 23.042", "Si -1.878 6.808 23.039", "Si -1.870 8.173 24.960", "Si -3.794 4.090 24.970", "Si -3.785 5.452 26.897", "Si -1.860 6.814 26.884", "Si -1.852 8.178 28.804", "Si -3.775 4.092 28.828", "Si 3.877 5.441 19.190", "Si -5.746 6.802 19.190", "Si 1.962 2.723 21.111", "Si -3.812 9.528 21.114", "Si 3.897 5.449 23.036", "Si -5.727 6.809 23.034", "Si 1.982 2.731 24.953", "Si -3.792 9.536 24.960", "Si 3.917 5.458 26.881", "Si -5.707 6.818 26.874", "Si 2.003 2.744 28.788", "Si -3.771 9.547 28.808", "Si 0.028 5.441 19.191", "Si 1.953 6.802 19.191", "Si -1.888 2.722 21.113", "Si 0.037 4.083 21.116", "Si 0.046 5.447 23.039", "Si 1.971 6.809 23.036", "Si -1.870 2.729 24.957", "Si 0.056 4.089 24.964", "Si 0.064 5.454 26.889", "Si 1.990 6.814 26.878", "Si -1.851 2.732 28.799", "Si 0.072 4.097 28.817", "Si -3.771 5.456 30.759", "Si -1.847 6.817 30.725", "Si -1.838 8.193 32.636", "Si -3.768 4.094 32.699", "Si -3.777 5.422 34.663", "Si -1.812 6.686 34.435", "Te -1.879 7.987 36.633", "Si -3.153 4.720 36.856", "Si -3.756 10.913 30.731", "Si -5.680 6.826 30.699", "Si 2.041 2.762 32.595", "Si -3.751 9.578 32.672", "Si 0.114 0.102 34.573", "Si -5.652 6.863 34.505", "Si 2.067 2.929 36.296", "Si -3.887 9.933 36.674", "Si 0.081 5.459 30.747", "Si 2.007 6.816 30.716", "Si -1.845 2.747 32.621", "Si 0.098 4.080 32.665", "Si 0.134 5.392 34.626", "Si 1.988 6.843 34.532", "Si -1.971 2.705 36.480", "Si -0.004 4.050 36.614", "Ti 1.244 3.528 39.008", "Ti -7.473 5.605 39.007", "Si -0.338 5.501 38.709", "Si -1.053 2.482 38.838", "Ti -1.188 4.173 40.775", "Ti 1.210 3.496 42.606", "Ti -7.488 5.579 42.597", "Ti 1.616 6.263 40.631", "Si 0.213 1.965 40.804", "Si -0.052 5.644 42.546", "Si -1.249 2.338 42.582", "Si -4.787 9.579 40.822", "Ti -1.164 4.173 44.398", "Ti 1.629 6.258 44.407", "Si 0.232 1.945 44.422", "Si -4.779 9.581 44.430", "Ti -2.714 6.290 38.810", "Ti -3.631 2.734 38.669", "Si -3.848 8.510 38.976", "Si -5.066 4.786 38.843", "Ti -5.047 6.866 40.778", "Ti -2.616 6.202 42.537", "Ti -3.673 2.854 42.550", "Ti -2.217 8.970 40.814", "Si -3.621 4.645 40.686", "Si -3.921 8.317 42.618", "Si -5.048 5.078 42.586", "Si -0.923 6.846 40.659", "Ti -5.036 6.878 44.427", "Ti -2.209 8.988 44.412", "Si -3.602 4.668 44.401", "Si -0.931 6.851 44.396", "Si -5.264 6.885 38.044", "Si 1.815 6.006 37.847", "Ti 1.229 3.487 46.249", "Ti -7.497 5.582 46.251", "Si -0.056 5.619 46.239", "Si -1.222 2.357 46.241", "Ti -1.172 4.173 48.072", "Ti 1.239 3.483 49.912", "Ti -7.499 5.582 49.914", "Ti 1.643 6.261 48.073", "Si 0.241 1.950 48.073", "Si -0.050 5.617 49.898", "Si -1.210 2.355 49.898", "Si -4.769 9.578 48.074", "Ti -1.162 4.168 51.736", "Ti 1.244 3.487 53.567", "Ti -7.494 5.583 53.567", "Ti 1.649 6.264 51.736", "Si 0.251 1.951 51.736", "Si -0.045 5.616 53.567", "Si -1.208 2.355 53.567", "Si -4.762 9.579 51.736", "Ti -2.618 6.204 46.239", "Ti -3.659 2.854 46.236", "Si -3.902 8.335 46.248", "Si -5.062 5.072 46.244", "Ti -5.024 6.889 48.076", "Ti -2.611 6.204 49.912", "Ti -3.652 2.857 49.910", "Ti -2.201 8.983 48.074", "Si -3.607 4.670 48.070", "Si -3.898 8.339 49.898", "Si -5.059 5.075 49.899", "Si -0.920 6.853 48.069", "Ti -5.011 6.890 51.736", "Ti -2.606 6.209 53.567", "Ti -3.645 2.861 53.567", "Ti -2.201 8.986 51.736", "Si -3.598 4.673 51.736", "Si -3.894 8.338 53.567", "Si -5.058 5.077 53.567", "Si -0.912 6.857 51.736"]}, "notes_on_the_results": {"warnings": ["On some of the other sites r²SCAN's Fermi level reaches a band edge, which limits their shifts.", "In r²SCAN the fit leaves TiSi under a mean pressure of 5.2 GPa, which can move a misfitting dopant's energy there by tenths of an eV from a relaxed film's."]}, "run_times": ["r²SCAN relaxation in our DFT code, 26 runs (176 atoms): 202 to 604 s each on 16 vCPUs (AMD EPYC, Intel Xeon).", "search of the dopant's sites with the learned potential PET-MAD (176 atoms): 609 s on 16 vCPUs (AMD EPYC).", "r²SCAN single point in our DFT code, 20 runs (176 atoms): 159 to 673 s each on 16 vCPUs (AMD EPYC, Intel Xeon).", "HSE06 single point in our DFT code, 10 runs (176 atoms): 305 to 550 s each on 32 vCPUs (AMD EPYC, Intel Xeon).", "r²SCAN relaxation in our DFT code, 4 runs (352 atoms): 322 to 482 s each on 32 vCPUs (AMD EPYC).", "r²SCAN single point in our DFT code, 4 runs (352 atoms): 238 to 635 s each on 32 vCPUs (AMD EPYC).", "r²SCAN band edges of a bulk crystal in our DFT code, 2 runs (2 atoms): 5 s each on 16 vCPUs (AMD EPYC).", "HSE06 band edges of a bulk crystal in our DFT code (2 atoms): 7 s on 16 vCPUs (AMD EPYC)."]}